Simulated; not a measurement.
{"formula": "La5MnPb3", "space_group": "Pbcm", "property": "magnetic ground state among collinear orders", "method": {"name": "r²SCAN", "program": "dft", "known_error": "On metals of V to Ni other than oxides and halides in our tests, it told rightly whether a magnet has a net moment or is an antiferromagnet in 82 of 96, made strong magnets' net moments 14% too large on average, and gave moments to 13 of 22 that have no magnetic order. Its competing phases and elements may have used any of our builds. Put on one zero, their energies agreed within 0.13 meV per atom in nine of ten, but about one magnetic run in fifty ended in another state."}, "notes": ["The moments are spins alone, and a site's is that within a sphere whose radius is about 0.4 of its atom's shortest bond.", "A label such as La2 counts that element's sites, in the structure's order.", "The values with spin–orbit coupling rest on a further run, with no atom moved and the spins started along c. All the others leave it out.", "Moments that are too large can reverse the polarisation's sign, as they do in iron.", "In our tests r²SCAN made most magnetic metals' net moments too large, a few by over half. A weak moment can be several times too large, and even a large one may not be real."], "caution": "Some of these results are doubtful; see the notes after them.", "structure": {"cell": {"a": 17.044, "b": 9.822, "c": 6.957}, "sites": [["La", "4c", 0.0836, 0.25, 0], ["La", "4c", 0.4117, 0.25, 0], ["La", "4d", 0.1265, 0.6354, 0.25], ["La", "4d", 0.2414, 0.018, 0.25], ["La", "4d", 0.4045, 0.5872, 0.25], ["Mn", "4c", 0.7146, 0.25, 0], ["Pb", "4d", 0.0509, 0.947, 0.25], ["Pb", "4d", 0.2495, 0.3758, 0.25], ["Pb", "4d", 0.4256, 0.9212, 0.25]], "relaxed_in": "r²SCAN", "starting_structure": "a calculated one from the Materials Project"}, "values": {"magnetic_order": "ferromagnetic", "kind_of_order_is_decided_in_this_method": true, "net_moment_μB_per_formula_unit": 2.05, "magnetisation_T": 0.082, "site_moments_μB": {"La2": -0.48, "La1": -0.32, "La4": -0.16, "La5": -0.17, "La3": -0.15, "Mn": 4.35, "Pb2": 0.09, "Pb3": 0.06, "Pb1": 0.08}, "spin_polarisation_at_fermi_level_percent": -80, "with_spin_orbit": {"sizes_of_spin_moments_μB": {"La": {"from": 0.15, "to": 0.49}, "Mn": 4.34}, "net_spin_moment_μB_per_formula_unit": 1.98}, "without_it_on_the_same_k_points": {"sizes_of_spin_moments_μB": {"La": {"from": 0.14, "to": 0.49}, "Mn": 4.34}, "net_spin_moment_μB_per_formula_unit": 2.05}, "list_of_orders_from_another_structure_or_filling": [{"order": "parallel spins", "energy_meV_per_magnetic_atom": 0}, {"order": "spins opposed in none of the Mn–Mn pairs at 3.46 Å and 1/3 at 9.86 Å", "energy_meV_per_magnetic_atom": 61}, {"order": "parallel spins with the moments on La reversed", "energy_meV_per_magnetic_atom": 86}, {"order": "spins opposed in none of the Mn–Mn pairs at 3.46 Å and 2/3 at 9.86 Å", "energy_meV_per_magnetic_atom": 127}, {"order": "spins opposed in all of the Mn–Mn pairs at 3.46 Å and none at 9.86 Å", "energy_meV_per_magnetic_atom": 151}]}, "ground_state": {"method": "r²SCAN", "program": "dft", "energy_above_hull_meV_per_atom": 89}, "notes_on_the_results": {"notes": ["By their coarse meshes of k-points, the list's energies can be several meV off.", "The runs in the list of orders had another structure, spin state or filling of the orbitals than the ground state, so their energies don't measure the coupling of its spins.", "The polarisation is averaged over about 0.1 eV, and is negative since it favours the minority spin.", "The crystal's relaxation began in space group P6_3/mcm with 18 atoms in the primitive cell, and didn't keep that symmetry.", "The opposed moments on La are too small to count in the order's name, and over 0.5 μB they would make it ferrimagnetic.", "This is the lowest state found from eight collinear starts. The list's distances and energies, per Mn, are from rougher runs with fewer k-points, on the structure to which parallel spins first relaxed. With the two compared states relaxed and with the full k-points, the best other state lies 26 meV per Mn higher. The best other state turns over less often than the simplest orders do, as with two layers up and two down, or unevenly, as with one spin in four. Against parallel spins, the lowest of the simplest lies at +151 meV per Mn in the rougher runs. The list leaves out further states, from +144 up.", "Parallel spins gain 94 meV per Mn by a distortion that changes the crystal's symmetry, to which an opposed order led, and the comparison allows for that."]}}